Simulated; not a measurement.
{"formula": "CoSb2O6", "space_group": "P4_2/mnm", "property": "vacancy", "of": {"defect": "Co vacancy", "charge": 0}, "method": {"name": "r²SCAN+U (U = 2.3 eV on Co) supercell, relaxed in a fixed cell", "program": "dft", "known_error": ""}, "notes": ["It is in an antiferromagnetic supercell of 108 atoms that repeats every 10.4 Å.", "With a U, the energy of elemental Co has a shift that is fitted to measured formation enthalpies.", "In the compound the chemical potential of Co is at most its element's, and wherever it is lower, the vacancy costs less by as much.", "Only the neutral defect was calculated, though in a crystal with a gap a charged one may cost less.", "The values leave out spin–orbit coupling.", "The remaining notes are on the crystal's structure and ground state.", "In our tests on oxides, the gap in r²SCAN with a U missed measured ones by 0.5 eV on average, and was about as often too wide as too narrow.", "r²SCAN+U can choose the wrong magnetic order, or give one to a crystal that really has none."], "structure": {"cell": {"a": 4.671, "c": 9.327}, "sites": [["Co", "2a", 0, 0, 0], ["Sb", "4e", 0, 0, 0.3322], ["O", "4f", 0.3105, 0.3105, 0], ["O", "8j", 0.3011, 0.3011, 0.3266]], "relaxed_in": "r²SCAN+U (U = 2.3 eV on Co)", "starting_structure": "a measured one from the Crystallography Open Database"}, "values": {"formation_energy_with_its_atom_put_in_its_element_eV": 5.43, "element_as": "Co's fitted energy", "change_of_net_moment_muB": 3.0}, "ground_state": {"method": "r²SCAN+U", "program": "dft", "energy_above_hull_meV_per_atom": 0, "magnetic_order": "antiferromagnetic"}, "notes_on_the_results": {"notes": ["Relaxing moves the nearest atoms: 6 O by 0.06 Å outwards on average.", "The crystal's gap in r²SCAN+U is 1.18 eV, and the vacancy leaves 2.0 empty states in it, about 0.7 eV above the valence band. Further empty levels lie down to about 0.2 eV under the conduction band.", "If Co's charge in the crystal is +2, as was assumed, its vacancy leaves two holes. A U can hold them on single atoms, so relaxations were started with them on chosen atoms, and with none chosen. In the lowest, they go mainly to 1 Co at 5.7 Å and 1 Co at 6.6 Å from the empty site. The moment within those atoms' spheres is 3.0 μB, against 2.6 in the crystal. Of the three starts, two ended in that state. The start on 1 Co at 4.7 Å and 1 Co at 6.6 Å ended with them partly on 1 Co at 4.7 Å, 0.16 eV higher. No start put a lone hole on a single anion. Other placements may be lower.", "A learned potential (PET-OMat) gave DFT its first guess, and found no other low minimum by pushing the atoms around this vacancy. Two further starting structures for DFT had a new bond between two of the vacancy's anions. One of those gave the lowest form, though those anions moved apart again. Also relaxed: the same site from its first guess, 0.03 eV higher (its largest move is O's 0.11 Å)."]}, "run_times": {"this_property": ["The learned potential PET-OMat, relaxations of a supercell with a vacancy (107 atoms, 1 defect position): 83 s on 16 vCPUs (AMD EPYC).", "r²SCAN+U relaxation in a fixed cell, 10 runs (8 k-points, spin-polarised): from 92 s (108 atoms, 5 steps) to 11 min (107 atoms, 13 steps) on 16 vCPUs (AMD EPYC), summing to 73 min.", "r²SCAN+U single point (36 atoms, 24 k-points, spin-polarised): 77 s on 4 vCPUs (AMD EPYC).", "r²SCAN+U single point, 3 runs (spin-polarised): from 31 s (36 atoms, 36 k-points) to 92 s (107 atoms, 12 k-points) on 16 vCPUs (AMD EPYC), summing to 3.4 min.", "Together these used 21 vCPU-hours.", "Its runs, timed or not, include those on the perfect crystal, but not any shared ones behind its element's energy."]}}